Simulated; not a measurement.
{"property": "capture of carriers at a defect's level", "host": "α-quartz SiO₂", "formula": "SiO2", "space_group": "P3_221", "defect": "B on a site of Si next to F on a site of O", "symbol": "B_Si–F_O", "level": "(-1/-2)", "method": "Every value is calculated by DFT, and not measured, in our plane-wave PAW DFT code. Each is under its method's name: the screened hybrid HSE06; DD-r²SCAN, which is r²SCAN with a share of 1/ε∞ = 0.417 of unscreened exact exchange; the middle-range hybrid HISS; or plain r²SCAN, whose gap is too narrow. The cell has 144 sites, on r²SCAN's lattice, with one mean-value k-point and smooth cutoffs centred on 510 eV (HSE06 and HISS) and 570 eV (DD-r²SCAN and r²SCAN). Each charge's start came from a search of many sites, shapes and spins in r²SCAN and HSE06, on an earlier build. HSE06 relaxed those starts. To find two states that a downhill path joins, one charge's structure is then given the other charge and relaxed. Each method relaxed both states at those spins, and followed each along the line through the minima, with closed shells kept unpolarised. Lower electronic states were searched for at both minima's structures, and not at the other points. The points take a looser SCF tolerance than the default, which moved a test's energy by under 0.2 meV. Where the carrier leaves its orbital on the defect, the difference of the two curves is extended as a straight line. Levels have Kumagai and Oba's correction (Phys. Rev. B 89, 195205), and count from that method's own band edges. The ions beyond the cell are added, as a second vibration that a point charge displaces, to the relaxation energies, Huang–Rhys factors, light, barriers and cross-sections. Cross-sections follow Alkauskas, Yan and Van de Walle (Phys. Rev. B 90, 075202), on each method's anharmonic curves. All take HSE06's electron–phonon coupling with the bands within 26 meV of the edge, uncorrected for the cell's charge, and a point charge's Sommerfeld factor at HSE06's harmonic mean mass. That analysis is by our own code. There is no spin–orbit coupling, dispersion term, vibrational entropy or narrowing of the gap by vibrations.", "lab_check": {"result": "This kind missed most of the marks that were set before it was compared with measurements. Only its levels passed. The figures are HSE06's, mostly for Si, Ge and GaN, and no gate oxide or silicon nitride was checked.", "levels": "Passed in HSE06 and DD-r²SCAN, and missed in the other two. 55 of 57 were found, and missed by 0.13 eV on average (10% of the gap), and by up to 0.67. DD-r²SCAN's missed by 0.13, HISS's by 0.18 and r²SCAN's by 0.28. Differences within a host missed by 0.14 eV, which is 90% of their mean size, though those over 0.2 eV had the right sign in 93% of pairs. The only three in oxides (Ga₂O₃ and ZnO) were all about 0.4 eV too shallow (34 to 71% of their depth). HSE06's gaps of GaN and AlN are 8% too narrow, and the other hybrids' 5 to 16% too wide. Oxides' gaps may be further off.", "relaxation_energies": "Missed. 20 were too large by 0.17 eV on average (53% of the measured mean), as an offset and not a factor, and the other hybrids' were larger still. In GaN about 0.07 eV of that comes from how the measured ones are defined. Changes within a host were good to 28%, and those over 0.1 eV had the right sign in 96% of pairs. Ten phonon energies were 37% too low, largely as they leave out the ions beyond the cell.", "light": "Missed. All 16 energies were too low, by 0.45 eV on average (17%; DD-r²SCAN's missed by 12% and HISS's by 11%) and by up to 1.3 in ZnO, though changes over 0.2 eV within a host all had the right sign. Ten widths in GaN were within 11% on average, but their order was unreliable.", "cross_sections": "Missed badly. 30 of 44 got a value. The 16 that release under three times their relaxation energy were off by a median factor of 10, and by up to 10⁵. The other 14 were off by a median factor of about 6,000, and by up to 10¹⁰ or more, nearly all too low, as were all 7 at attractive centres.", "barriers": "Missed. The cross-sections' own had a value for only 11, which missed by 0.02 eV on average, or as much as their size. Of the 16 classical barriers on the curves, 8 were under 0.1 eV, and the rest were 0.12 to 2.3 eV. So a high barrier or a small cross-section here doesn't show that the real capture is slow."}, "known_error": "A random sample, of 69 levels of 25 defects, was repeated in HSE06 in a cell about twice as large, at one k-point. In gaps over 2 eV the levels moved by 0.3% of the gap on average, the relaxation energies by 1.5% of their mean and the barriers by 5% of theirs. In narrower gaps those were 1.3%, 7% and 27%, the last mostly in a few cases. Cross-sections typically moved under twofold, but at worst by over 10⁵ (in Ge). By the later, fuller set of those repeats, about one in nine distances between the minima, and one in seven Huang–Rhys factors, moved by 10% or more. Searching 26 crossings in all coordinates changed their barriers by about 20% of their mean, and lowered 5 by over 0.1 eV. In a small cell, VASP's HSE06 repeated 172 sums of the two relaxation energies to 0.3% of their mean in the wider gaps, and to 0.5% in the narrower. In one more it ended in another electronic state, and was 55% higher. A barrier that rests on an extended curve is rough. Searching 61 defects again, with three times the random moves, found a lower state at 7 of their 183 stable charges (4%).", "definitions": "Q is the mass-weighted distance along the straight line from the higher charge's minimum (x = 0) to the lower's (x = 1). A charge's relaxation energy is its energy at the other's structure above its own minimum. Its phonon energy is from the cell's curvature along Q about that minimum, and its Huang–Rhys factor counts the phonons in its relaxation. A barrier on the curves is the least classical energy at which the two states meet, with the carrier at its band's edge. Tunnelling or a crossing off the line can make a real activation energy far lower, and a repulsive centre's field adds to it. Marcus's is (released − λ)²/4λ, for the mean relaxation energy λ, where the two are within twofold. A capture is inverted if it releases more than the final charge's relaxation energy. Light's energies are vertical ones, between the level and that band's edge. They're given where they lie in the gap and both charges keep the carrier on the defect, and don't show that it glows. A width is at half height, for a Gaussian. It takes one vibration along the line for all those in the cell, and so is narrower than they would give wherever soft and stiff ones both take part. A cross-section is for direct capture by many phonons alone, into one final structure, and is the coefficient over √(3kT/m), with the density-of-states mass. It leaves out capture through excited or hydrogen-like states, other vibrations, Auger capture and light, so a real one can be far larger. The carrier is taken to be in its band, though many oxides trap holes by themselves. A host's atom between the sites, with an empty site beside it, has sometimes just swung aside by about 1 Å, with its bonds whole. A small v is a vacancy.", "notes_with_values_in_HSE06_unless_they_name_another_method": ["Some of these results are doubtful; see the notes after them."], "band_gap_eV": {"HSE06": 7.82, "DD-r²SCAN": 10.58, "HISS": 8.97, "r²SCAN": 6.61}, "level_above_valence_band_eV": {"HSE06": 7.09, "DD-r²SCAN": 9.05, "HISS": 7.99, "r²SCAN": 6.28}, "distance_between_the_minima_u½Å": {"HSE06": 4.58, "DD-r²SCAN": 4.61, "HISS": 4.63, "r²SCAN": 4.82}, "longest_move_of_an_atom_Å": {"HSE06": 0.6, "DD-r²SCAN": 0.59, "HISS": 0.59, "r²SCAN": 0.64}, "part_of_each_relaxation_energy_from_ions_beyond_the_cell_eV": 0.33, "states": [{"charge": -1, "net_spin_μB": 1, "structure_in_HSE06": "One F lies 0.77 Å from a 2-fold site of O, with 1 B at 1.47 Å, 1 Si at 2.13 Å and 4 O at 2.31 to 2.66 Å. One B lies 0.37 Å from a 4-fold site of Si, with 3 O at 1.43 to 1.45 Å and 1 F at 1.47 Å. Those two atoms are 1.47 Å apart.", "relaxation_energy_eV": {"HSE06": 1.81, "DD-r²SCAN": 1.86, "HISS": 1.88, "r²SCAN": 1.77}, "phonon_energy_meV": {"HSE06": 26, "DD-r²SCAN": 26, "HISS": 26, "r²SCAN": 24}, "Huang_Rhys_factor": {"HSE06": 60.0, "DD-r²SCAN": 62.0, "HISS": 62.0, "r²SCAN": 61.0}}, {"charge": -2, "net_spin_μB": 0, "structure_in_HSE06": "One O lies between the sites, with 2 Si at 1.56 to 1.72 Å. One F lies 0.98 Å from a 2-fold site of O, with 1 B at 1.40 Å, 5 O at 2.27 to 2.84 Å and 2 Si at 2.53 to 2.84 Å. One B lies 0.45 Å from a 4-fold site of Si, with 1 F at 1.40 Å and 3 O at 1.45 to 1.47 Å. A 2-fold site of O is empty, 1.15 Å from the O, 3.50 Å from the F and 4.61 Å from the B.", "relaxation_energy_eV": {"HSE06": 1.76, "DD-r²SCAN": 1.94, "HISS": 1.94, "r²SCAN": 1.6}, "phonon_energy_meV": {"HSE06": 27, "DD-r²SCAN": 28, "HISS": 28, "r²SCAN": 26}, "Huang_Rhys_factor": {"HSE06": 55.0, "DD-r²SCAN": 60.0, "HISS": 60.0, "r²SCAN": 51.0}}], "electron_capture": {"reaction": "B_Si–F_O(-1) + e⁻ → B_Si–F_O(-2)", "centre": "repulsive", "energy_released_eV": {"HSE06": 0.73, "DD-r²SCAN": 1.53, "HISS": 0.99, "r²SCAN": 0.33}, "barrier_on_the_curves_eV": {"DD-r²SCAN": 0.03}, "Marcus's_barrier_eV": {"HSE06": 0.16, "DD-r²SCAN": 0.02, "HISS": 0.11, "r²SCAN": 0.27}, "absorbed_light_that_frees_the_carrier_eV": {"HSE06": 2.54, "DD-r²SCAN": 3.39, "HISS": 2.87, "r²SCAN": 2.09}, "doubts_on_the_cross_section": "A point charge overstates the repulsion of so heavy or weakly screened a carrier.", "direct_multiphonon_cross_section_at_300_K_cm²": {"HSE06": 4.2e-21, "DD-r²SCAN": 1.3e-18, "HISS": 2.8e-20, "r²SCAN": 2.6e-23}, "its_range_among_the_hybrids_in_decades": 2.5, "in_HSE06": {"coupling_eV_per_u½Å": 0.059, "coupling_taken_at": "B_Si–F_O(-2)", "Sommerfeld_factor_at_300_K": 3.5e-05, "coefficient_at_300_K_cm³_per_s": 7e-14, "cross_section_cm²": {"150 K": 6.3e-24, "450 K": 8.1e-20}, "its_activation_energy_near_300_K_eV": 0.21}}, "hole_capture": {"reaction": "B_Si–F_O(-2) + h⁺ → B_Si–F_O(-1)", "centre": "attractive", "energy_released_eV": {"HSE06": 7.09, "DD-r²SCAN": 9.05, "HISS": 7.99, "r²SCAN": 6.28}, "barrier_on_the_curves_eV": {"HSE06": "over 2.5", "DD-r²SCAN": "over 2.5", "HISS": "over 2.5", "r²SCAN": "over 2.5"}, "Marcus's_barrier_eV": {"HSE06": "over 2.5", "DD-r²SCAN": "over 2.5", "HISS": "over 2.5", "r²SCAN": "over 2.5"}, "emitted_light_eV": {"HSE06": 5.28, "DD-r²SCAN": 7.19, "HISS": 6.11, "r²SCAN": 4.51}, "its_width_at_0_K_eV": {"HSE06": 0.64, "DD-r²SCAN": 0.64, "HISS": 0.65, "r²SCAN": 0.62}, "doubts_on_the_cross_section": "In HSE06 the capture releases over three times its relaxation energy, where one vibration gives far too little, and other routes usually take over. An attractive centre often captures much faster through its hydrogen-like states.", "direct_multiphonon_cross_section_at_300_K_cm²": {"HSE06": "under 1e-24", "DD-r²SCAN": "under 1e-24", "HISS": "under 1e-24", "r²SCAN": "under 1e-24"}, "in_HSE06": {"coupling_eV_per_u½Å": 0.016, "coupling_taken_at": "B_Si–F_O(-1)", "Sommerfeld_factor_at_300_K": 130.0}}, "agreement_between_methods": {"the_level_lies": {"in the gap's upper half": "HSE06, DD-r²SCAN, HISS and r²SCAN"}, "the_lower_barrier_on_the_curves_is": {"the electron's": "HSE06, DD-r²SCAN, HISS and r²SCAN"}, "the_electron's_capture_is": {"not inverted": "HSE06, DD-r²SCAN, HISS and r²SCAN"}, "the_hole's_capture_is": {"inverted": "HSE06, DD-r²SCAN, HISS and r²SCAN"}, "range_of_λ_among_the_hybrids_as_percent_of_its_mean": 6}, "atoms_in_HSE06": {"orbital_that_takes_the_carrier": "By Löwdin's projections at x = 0.4 and one k-point, which can make like atoms differ, it has 69% on Si1 (mostly s) and 6% on O6 (mostly p), and 3% on the half of the atoms that is furthest from the defect.", "bonds_and_near_distances_that_change_most_Å_from_-1_to_-2": ["Si1–O5 1.652 → 1.752", "Si1–O4 1.650 → 1.744", "Si1–O6 1.645 → 1.722", "F1–B1 1.469 → 1.396", "Si2–O4 1.597 → 1.563", "Si3–O5 1.603 → 1.573"], "columns": "atom | place at x = 0, in Å from the defect's middle | move to x = 1, in Å | moments at x = 0 and 1, in μB | Bader charges likewise", "nearest_atoms": ["F1 | 0.19 0.40 0.59 | -0.10 -0.28 0.10 | 0.10 0.00 | -0.89 -0.89", "B1 | -0.19 -0.40 -0.59 | -0.01 -0.10 0.06 | 0.01 0.00 | 2.48 2.47", "O1 | 1.02 -0.65 -1.30 | 0.01 -0.06 0.05 | 0.00 0.00 | -1.65 -1.65", "O2 | -0.78 -1.60 -0.05 | -0.09 -0.16 -0.12 | 0.00 0.00 | -1.65 -1.64", "O3 | -1.13 0.38 -1.37 | 0.03 -0.05 0.04 | 0.00 0.00 | -1.65 -1.65", "Si1 | 0.60 2.31 1.41 | -0.16 0.17 0.09 | 0.61 0.00 | 2.59 1.82", "O4 | 1.59 1.58 2.52 | 0.00 0.02 -0.03 | 0.04 0.00 | -1.68 -1.68", "O5 | 1.61 2.77 0.19 | -0.02 0.06 0.04 | 0.04 0.00 | -1.67 -1.68", "Si2 | 2.16 0.24 3.16 | -0.01 0.06 -0.03 | 0.01 0.00 | 3.35 3.34", "O6 | 0.21 3.75 2.10 | 0.51 0.20 0.24 | 0.09 0.00 | -1.69 -1.70", "Si3 | 2.17 4.14 -0.44 | -0.02 -0.01 -0.02 | 0.01 0.00 | 3.35 3.34", "O7 | 1.17 5.00 4.18 | -0.10 0.20 0.34 | 0.00 0.00 | -1.68 -1.68"]}, "curves_in_HSE06": {"columns": "x | Q in u½Å | the cell's energy in eV above its own minimum, of B_Si–F_O(-1) | of B_Si–F_O(-2). Brackets mark a point that the curve leaves out, as one charge's electrons are changing their state there or before it, and a dash one that wasn't obtained.", "points": ["-1.18 | -5.42 | 2.554 | (4.546)", "-0.86 | -3.96 | 1.390 | (3.557)", "-0.58 | -2.65 | 0.614 | (2.816)", "-0.30 | -1.37 | 0.158 | (2.138)", "0.00 | 0.00 | 0.000 | 1.431", "0.20 | 0.92 | 0.063 | 0.985", "0.40 | 1.83 | 0.245 | 0.591", "0.60 | 2.75 | 0.539 | 0.278", "0.80 | 3.66 | 0.948 | 0.073", "1.00 | 4.58 | 1.479 | 0.000", "1.28 | 5.87 | 2.449 | 0.157", "1.54 | 7.07 | 3.609 | 0.612", "1.81 | 8.31 | 5.049 | 1.405", "2.10 | 9.61 | 6.806 | 2.601"]}, "host_crystal": {"primitive_cell_Å": ["4.9192 0.0000 0.0000", "-2.4596 4.2602 0.0000", "0.0000 0.0000 5.4160"], "supercell_matrix": [[-2, 1, 0], [-2, -3, 0], [2, 1, 2]], "nearest_image_Å": 13, "means_over_directions_in_r²SCAN": {"optical_permittivity": 2.4, "static_permittivity": 4.5, "mean_longitudinal_optical_phonon_meV": 124}, "masses_of_one_band_and_valley_in_HSE06": {"electron": {"density_of_states": 0.49, "harmonic_mean": 0.49}, "hole": {"density_of_states": 4.2, "harmonic_mean": 3.0}}}, "notes_on_the_results": {"notes_with_values_in_HSE06_unless_they_name_another_method": ["B_Si–F_O(-1) is never the lowest charge (a negative U), by at least 1.13 eV: 0 and -2 are equal at 7.24 eV from the valence band's edge.", "This B_Si–F_O(-2) lies 0.98 eV above the lowest that was found at that charge, and so is metastable. The level between the two charges' lowest states is at 6.11 eV from the valence band's edge.", "In B_Si–F_O(-2) the pair has rearranged.", "In the search for starts this pair at -2 lay above its separated parts at every Fermi level, so there it isn't bound, and would last only while they can't move.", "In r²SCAN an atom moves by over 0.6 Å, so one straight vibration describes the change only roughly.", "A level that involves a strongly relaxed state can depend on the cell. "]}, "run_times": ["HSE06 relaxation and search for lower electronic states in our DFT code, 4 runs (144 atoms): 20 to 53 s each on one H100.", "HSE06 in our DFT code: both charges' relaxations, the points of both curves, and the searches for lower electronic states (144 atoms): 141 s on one H100.", "HSE06 relaxation of the perfect supercell, and band edges in the primitive cell, in our DFT code (144 atoms): 15 s on one H200.", "HSE06 electron–phonon couplings with the band edges in our DFT code (144 atoms): 126 s on one H100.", "DD-r²SCAN in our DFT code: both charges' relaxations, the points of both curves, and the searches for lower electronic states (144 atoms): 219 s on one H100.", "DD-r²SCAN relaxation of the perfect supercell, and band edges in the primitive cell, in our DFT code (144 atoms): 16 s on one H200.", "HISS in our DFT code: both charges' relaxations, the points of both curves, and the searches for lower electronic states (144 atoms): 187 s on one H100.", "HISS relaxation of the perfect supercell, and band edges in the primitive cell, in our DFT code (144 atoms): 24 s on one H200.", "r²SCAN in our DFT code: both charges' relaxations, the points of both curves, and the searches for lower electronic states (144 atoms): 677 s on 32 vCPUs (AMD EPYC 9755).", "r²SCAN relaxation of the perfect supercell, and band edges in the primitive cell, in our DFT code (144 atoms): 10 s on 32 vCPUs (AMD EPYC)."]}